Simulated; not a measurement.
{"formula": "BaTb2S4", "space_group": "Pnma", "property": "point defect", "of": {"defect": "interstitial S"}, "method": {"name": "r²SCAN+rVV10 supercell at one k-point, searched from several starting structures in PBEsol, corrected for its size, and set against HSE06's band edges", "program": "VASP 6.6.1, with our DFT code for the band edges and the permittivity, and pydefect 0.10.1 for the correction"}, "notes": ["Charges from +2 to −2 were calculated, in a supercell of 84 atoms whose images lie 12.1 Å apart. There, at one mean-value k-point, away from Γ, VASP relaxed 16 defect structures with PBEsol, and then, with r²SCAN+rVV10, the best at each charge that the defect held. A relaxation stops, often at its first step in the second functional, once it is predicted to gain under 4 meV more in the first or 8 meV in the second, and that gain is counted. One that runs out of steps may have up to 50 meV left. The size correction (after Kumagai and Oba) uses a static permittivity of 13.7 to 15.5 by axis.", "The remaining notes are on the crystal's structure and ground state.", "Tb is calculated as trivalent, with its 4f electrons held in the core, so their moment and levels are left out. Its PAW file is pslibrary's, regenerated with an added f projector that was set by agreement with VASP.", "The gap in r²SCAN+rVV10 is usually too narrow, but the 4f levels that are left out, above all Pr's and Tb's, can really lie inside a wide gap, and make the real one narrower still."], "caution": "Some of these results are doubtful; see the notes after them.", "values": {"host_band_gap_eV": 2.58, "stable_charges": [2, 0, -2], "further_charges_may_be_stable": true, "transition_levels": [{"charges": "+2/0", "above_valence_band_eV": 0.31, "below_conduction_band_eV": 2.27}, {"charges": "0/-2", "above_valence_band_eV": 2.09, "below_conduction_band_eV": 0.49}], "formation_energy_with_fermi_level_at_valence_band_top_eV": {"+2": 0.3, "+1": 0.69, "0": 0.93, "-1": 3.08, "-2": 5.1}, "formation_energy_with_fermi_level_in_mid_gap_eV": 0.93, "growth_for_these_energies": {"favours_the_defect": "most", "chemical_potentials_from_elements_at_0_K_eV": {"S": -0.04}, "in_equilibrium_with": ["solid BaS₃ from the Materials Project", "solid TbS₂ from the Materials Project"]}, "opposite_growth": {"chemical_potentials_from_elements_at_0_K_eV": {"S": -3.28}, "in_equilibrium_with": ["solid BaS from the Materials Project", "solid TbS from the Materials Project"], "adds_to_formation_energy_eV": 3.24}, "capture_of_a_carrier": {"charge_before": -2, "captures": "hole", "zero_phonon_line_eV": 2.03, "relaxation_energy_eV": 0.88, "mean_phonon_energy_meV": 27, "huang_rhys_factor": 32.4, "classical_barrier_to_nonradiative_capture_eV": 0.38, "emission_peak_if_radiative_eV": 1.15, "emission_width_at_300_K_eV": 0.52}}, "structure": {"cell": {"a": 12.22, "b": 4.044, "c": 14.525}, "sites": [["Ba", "4c", 0.2432, 0.25, 0.1614], ["Tb", "4c", 0.0697, 0.25, 0.392], ["Tb", "4c", 0.0781, 0.25, 0.8979], ["S", "4c", 0.0808, 0.25, 0.5781], ["S", "4c", 0.2916, 0.25, 0.8345], ["S", "4c", 0.3737, 0.25, 0.5229], ["S", "4c", 0.4791, 0.25, 0.2827]], "relaxed_in": "r²SCAN+rVV10", "starting_structure": "a calculated one from the Materials Project"}, "ground_state": {"method": "r²SCAN+rVV10", "program": "our DFT code", "energy_above_hull_meV_per_atom": 0, "magnetic_order_without_4f_moments": "none"}, "notes_on_the_results": {"notes": ["Aligned by the mean electrostatic potential, HSE06's valence-band top lies 0.36 eV below r²SCAN+rVV10's, and its conduction-band bottom 0.18 eV above r²SCAN+rVV10's, whose gap is 2.04 eV with the supercell's settings. The 4f electrons of Tb are held in the core, so any band edge, level or trapping that they would bring is left out. Unless it is said below, a deep level stays put while those edges move, so its depth changes by that edge's shift.", "The level (+2/0) takes more than one electron at once, but there the charge +1 lies 0.08 eV higher, so near that a negative U isn't shown. The level (0/−2) takes more than one electron at once, but there the charge −1 lies 0.06 eV higher, so near that a negative U isn't shown.", "At a charge of −2, it has 3 Tb at 2.66 Å, 5 S at 2.84 to 3.22 Å and 1 Ba at 2.90 Å, and one S atom has moved 0.8 Å away from it. At a charge of 0, it has 1 S at 2.07 Å, and one S atom has moved 0.9 Å away from it. At a charge of +2, it has 2 S at 2.10 to 2.18 Å.", "From its element at 0 K, whatever else that would form, it costs 0.04 eV less.", "At a charge of −2 the defect can capture a hole from the valence-band top, which frees 2.03 eV. The atoms then move, by 4.7 amu^½ Å in mass-weighted distance, and give 0.88 eV to phonons, so the emission peaks at 1.15 eV. Of that relaxation, 0.17 eV is the correction for the cell's size, mostly for the ions' polarisation beyond it. The motion and its forces are only those within the cell. By the forces that set off that motion, the phonons' mean energy is 27 meV, and so the Huang–Rhys factor is 32. That makes the band 0.36 eV wide at half its height in the cold, and 0.52 eV at 300 K. The two states' parabolas cross 0.38 eV up, which is the classical barrier to capture without light. Any error in HSE06's gap passes into these energies. This capture is at the level (−1/−2), 2.03 eV above the valence-band top and 0.55 eV below the conduction-band bottom. That isn't among the levels above, since the state at a charge of −1 misses being stable by 0.06 eV where it comes nearest. In that state, with one unpaired electron and 77% of the atoms' spin on two S, it has 1 S at 2.44 Å and 3 Tb at 2.68 to 2.71 Å. Stiff modes rule the phonons' mean energy, so the Huang–Rhys factor is a lower bound. In our tests in GaN, this method's emission peaks were 0.15 to 0.9 eV too low.", "With the Fermi level less than 0.03 eV below the conduction-band bottom its energy is below zero, so it would form until it had pushed the Fermi level back.", "The level (+2/0) lies inside r²SCAN's own valence band, and would leave the gap if it moved with that edge to HSE06's. Each charge's spin was chosen at a k-point that splits degenerate levels, and in PBEsol unless another came close there, so a higher one may be the true one. Only its likeliest places were calculated, so a lower one may have been missed. Only the nearest neighbours are listed, so longer bonds may be left out. HSE06 often makes so wide a gap too narrow, by a few tenths of an eV or, in the widest, by over 2 eV, so levels may lie further from one edge or both than is given, and one just inside the true gap may be missed. The edges' error also passes into the formation energies of charged states, and of those with a shallow or localised carrier."], "on_the_method": {"known_error": "This sort of defect wasn't checked systematically, but donors' levels deeper than 0.1 eV were 0.4 eV from measured ones on average, and anion vacancies' 0.6 eV; formation energies were 0.5 eV off for Schottky and Frenkel pairs, nearly all in halides, and a like calculation of neutral oxygen vacancies was 0.8 eV off."}}, "run_times": {"this_property": ["Our DFT code, r²SCAN single point (28 atoms, 12 k-points): 29 s on 4 vCPUs (Intel Xeon).", "Our DFT code, r²SCAN single point (28 atoms, 81 k-points): 12 s on 16 vCPUs (Intel Xeon).", "Our DFT code, r²SCAN single point with band energies (28 atoms, 12 k-points, bands at 45 k-points): 22 s on 16 vCPUs (Intel Xeon).", "Our DFT code, r²SCAN single point with band energies, 2 runs (28 atoms, bands at 4 k-points): 35 s (24 k-points) and 40 s (12 k-points) on 4 vCPUs (Intel Xeon).", "Our DFT code, HSE06 single point (28 atoms, 12 k-points): 2.6 min on 32 vCPUs (Intel Xeon).", "Our DFT code, r²SCAN DFPT Γ-point phonons, permittivity and Born charges with their ground state (28 atoms, 24 k-points, 160-point k-mesh for the field's response in a reduced basis): 34 min on 16 vCPUs (Intel Xeon).", "pydefect, finite-size charge corrections, 24 runs: 2 to 6 s each on 4 vCPUs (AMD EPYC), summing to 64 s.", "Its runs, timed or not, include those on the perfect crystal, and any on an element, but not those behind its hull of competing phases."]}}